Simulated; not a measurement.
{"film": "amorphous La₂Hf₂O₇", "guest": "Pt", "charge": "0", "method": "Plane-wave PAW DFT in our DFT code, at Γ, in fixed periodic cells with one added atom of the guest. Many starts were proposed by a learned potential, and r²SCAN found every structure here, with a cutoff of 330 eV, coarse grids and a held total spin. Energies are single points at those structures, with a free spin and the program's search for lower electronic states, in r²SCAN, r²SCAN+rVV10 and PBEsol at 570 eV, and in HSE06 and DD-PBE0 at 510 eV. (The cutoffs are smooth, and the program's warnings quote their upper ends, 10% higher.) Another method may prefer another site, spin or path than r²SCAN's. DD-PBE0 is PBE0 with 1/ε∞ of exact exchange, here 0.24. A full shell with a wide gap was tested for a magnetic state only in r²SCAN. There is no spin–orbit coupling, and no thermal or zero-point term. A cell's highest filled and lowest empty Kohn–Sham levels are given where they lie at the guest, shifted for its images, which can put them outside the gap.", "cells": "The film is modelled by 6 periodic cells, with no surface, which were chosen from 8 for a low energy and a wide gap. First the learned potential PET-MAD-S 1.6 quenched them from the melt at a median rate of about 80 K/ps, with springs to keep hot anions from pairing. r²SCAN, in an earlier build of our DFT code, then aged each by keeping whichever of over 100 local disturbances lowered it, and r²SCAN+rVV10 relaxed it to zero stress. This record uses 2 of them.", "check_against_measurements": "This film and charge haven't been checked. In the method's main check, which it missed, singly charged ions' barriers in SiO₂ and As₂Se₃ were about a quarter too low. Six looser comparisons were from 56% too low to 31% too high, and four disputed or doubtful measurements were missed by factors of 2 to 9.", "known_errors": "Cells' barriers scatter by a median 21% of their mean. A missed chain leaves a barrier too high, and a missed site too low. Searched twice as hard from another seed, 11 barriers under 2.8 eV moved by a mean of 7% (37% at worst). Higher ones are usually too high: 11 moved by a mean of 12% (39% at worst), mostly downwards. The RPA, at r²SCAN's structures, differed from 113 full shells' barriers by a mean of 4%, and VASP's r²SCAN from 14 barriers by 1%. In cells four times as large, 9 barriers at charge +1 moved by a mean of 1.4%, and 3 other saddles weren't found again. Real films have rarer and deeper traps, and other defects, than a few small cells do.", "film_alone": {"atoms_in_a_cell": {"Hf": 20, "La": 20, "O": 70}, "density_g_per_cm3": 7.73, "r²SCAN_permittivity_at_Γ_as_a_median_of_three_cells": {"static": 21.91, "optical": 4.13}, "gap_at_Γ_eV": {"r²SCAN": 4.1, "r²SCAN+rVV10": 4.03, "PBEsol": 3.6, "HSE06": 5.19, "DD-PBE0": 5.84}}, "definitions": "A cell's barrier is the highest top on the lowest chain of hops found that takes the guest from its lowest site to a site at least 10 Å away, and counts from the lowest site. The search, in r²SCAN, pulled the guest from the low sites in many directions, ran elastic bands between some of them, converged the saddles that mattered, and relaxed to both sides of each. The other methods were run only at the first site and r²SCAN's one or two highest tops, so they can miss their own highest. It's that atom's own barrier, with no field and no other defect. The charge is the whole cell's, and the barrier has no correction for its images. The film's strain energy is that of its atoms as they stand, with the guest taken away, over the untouched film. Its lasting change compares the last site with the first, each emptied and relaxed. Two of the film's atoms count as bonded up to 0.33 Å over their covalent radii's sum, unless both are Si, Ge, B or P and they share two or more N, O or C neighbours. A bond is listed as broken or made only if their distance also changes by over 0.5 Å, and a metal's contacts with metals, Si or Ge aren't listed.", "this_charge's_mean_energy_over_the_stablest_at_mid-gap_eV": {"r²SCAN": 0.0, "HSE06": 0.0}, "mean_barrier_eV": {"r²SCAN": 2.42, "r²SCAN+rVV10": 2.44, "PBEsol": 2.19, "HSE06": 2.37, "DD-PBE0": 2.38}, "methods_spread_percent_of_r²SCAN's": 10, "methods_agree_on_the_cells'_order": true, "rates": {"about": "log₁₀ of the rate a second of such a move, from each method's mean barrier, with an assumed prefactor of 10¹³ a second, no field, and the film and the charge unchanged. An error of 0.2 eV is 1.5 powers of ten at 400 °C.", "100 °C": {"r²SCAN": -19.7, "r²SCAN+rVV10": -20.0, "PBEsol": -16.6, "HSE06": -19.0, "DD-PBE0": -19.1, "r²SCAN's_slowest_and_fastest_cells": [-21.5, -18.0]}, "400 °C": {"r²SCAN": -5.1, "r²SCAN+rVV10": -5.3, "PBEsol": -3.4, "HSE06": -4.7, "DD-PBE0": -4.8, "r²SCAN's_slowest_and_fastest_cells": [-6.1, -4.2]}}, "by_cell": {"cell 1": {"search": "182 pulls and 16 bands met 114 sites and 16 converged saddles, in 6,718 force calls, of which the last 3,944 gained little or nothing.", "barrier_eV": {"r²SCAN": 2.55, "r²SCAN+rVV10": 2.57, "PBEsol": 2.27, "HSE06": 2.51, "DD-PBE0": 2.53}, "r²SCAN": {"lowest_site": {"film's_bonds_changed": {"broken": {"La–O": 5}, "made": {"Hf–O": 1, "La–O": 4}}, "neighbours_Å": "O 1.99, O 2.05, La 3.12", "guest's_Bader_charge_e": -0.22, "cell's_moment_μB": 0, "highest_filled_level": {"over_the_film's_valence_edge_eV": 0.81, "share_on_the_guest": 0.6}, "film's_strain_energy_eV": 0.83, "atoms_within_3.6_Å_of_the_guest_xyz": "O 1.38 1.24 0.72; O -1.64 -1.04 -0.63; O -1.66 2.40 -0.44; Hf -2.60 0.69 -1.39; Hf 3.04 0.23 0.10; La -1.96 -1.40 1.93; La 0.74 -2.02 -2.27; O -1.45 0.73 2.74; Hf -2.18 2.22 1.58; La 0.81 3.48 -0.16"}, "highest_top": {"distance_from_the_lowest_site_Å": 10.8, "film's_bonds_changed_since_then": {"broken": {"Hf–O": 1, "La–O": 4}, "made": {"La–O": 5}}, "neighbours_Å": "O 2.11, O 2.31, O 2.53, Hf 2.59, O 2.62, La 2.64", "guest's_Bader_charge_e": -0.07, "cell's_moment_μB": 0, "highest_filled_level": {"over_the_film's_valence_edge_eV": 1.59, "share_on_the_guest": 0.63}, "film's_strain_energy_eV": 0.89, "atoms_within_3.6_Å_of_the_guest_xyz": "O 1.43 -1.41 0.63; O -0.66 2.14 0.58; O -1.87 0.90 -1.45; Hf 0.10 -1.37 2.20; O -1.87 -0.46 1.77; La 2.37 0.40 -1.09; Hf -2.59 1.34 0.75; Hf -0.76 2.66 -1.45; O -1.82 -1.93 -1.73; O 1.38 -1.25 -2.62; O 1.07 2.41 -1.96; O 1.20 0.28 3.08; O -0.98 -2.97 1.31"}, "hops": [{"top_eV": 2.25, "neighbours_at_the_top_Å": "O 2.02, O 2.31, La 2.72, La 3.01, La 3.25", "next_site_eV": 0.68, "neighbours_there_Å": "O 1.99, O 2.02, La 3.04", "guest_moves_Å": 3.8, "film's_largest_move_Å": 1.4, "lesser_sites_passed": 5}, {"top_eV": 2.38, "neighbours_at_the_top_Å": "O 1.98, O 2.30, O 2.52, La 2.85, La 3.09", "next_site_eV": 0.55, "neighbours_there_Å": "O 2.02, O 2.10, La 2.72", "guest_moves_Å": 3.0, "film's_largest_move_Å": 0.9, "lesser_sites_passed": 1}, {"top_eV": 1.63, "neighbours_at_the_top_Å": "O 2.09, O 2.46, La 2.85", "next_site_eV": 0.06, "neighbours_there_Å": "O 2.02, O 2.06, La 2.83", "guest_moves_Å": 2.4, "film's_largest_move_Å": 0.4, "lesser_sites_passed": 1}, {"top_eV": 2.11, "neighbours_at_the_top_Å": "O 2.06, O 2.40, O 2.46, La 2.76, La 3.06, La 3.45", "next_site_eV": 1.23, "neighbours_there_Å": "O 2.05, O 2.06, La 2.74, La 2.83, La 3.76", "guest_moves_Å": 2.3, "film's_largest_move_Å": 0.7, "lesser_sites_passed": 1}, {"top_eV": 2.34, "neighbours_at_the_top_Å": "O 2.03, O 2.42, O 2.56, O 2.57, La 2.68, Hf 2.77, La 2.81", "next_site_eV": 1.67, "neighbours_there_Å": "O 2.01, O 2.08, La 2.74", "guest_moves_Å": 1.8, "film's_largest_move_Å": 0.8}, {"top_eV": 2.55, "neighbours_at_the_top_Å": "O 2.11, O 2.31, O 2.53, Hf 2.59, O 2.62, La 2.64", "next_site_eV": 1.54, "neighbours_there_Å": "O 2.07, O 2.09, La 2.75", "guest_moves_Å": 1.7, "film's_largest_move_Å": 0.5}], "film's_bonds_changed_at_the_end": {"broken": {"Hf–O": 1, "La–O": 4}, "made": {"La–O": 5}}, "lasting_change_in_the_film_eV": -0.34}}, "cell 2": {"search": "10 paths that a learned potential proposed, 243 pulls and 13 bands met 167 sites and 51 converged saddles, in 9,802 force calls, of which the last 4,006 gained little or nothing.", "barrier_eV": {"r²SCAN": 2.3, "r²SCAN+rVV10": 2.32, "PBEsol": 2.1, "HSE06": 2.23, "DD-PBE0": 2.24}, "r²SCAN": {"lowest_site": {"film's_bonds_changed": {"broken": {"Hf–O": 2, "La–O": 1}, "made": {"Hf–O": 3, "La–O": 2}}, "neighbours_Å": "O 2.02, O 2.05, Hf 2.87, La 2.98", "guest's_Bader_charge_e": -0.2, "cell's_moment_μB": 0, "highest_filled_level": {"over_the_film's_valence_edge_eV": 0.63, "share_on_the_guest": 0.51}, "film's_strain_energy_eV": 1.3, "atoms_within_3.6_Å_of_the_guest_xyz": "O -1.12 1.58 0.58; O 1.25 -1.54 -0.54; Hf 1.43 -0.58 -2.31; O 0.82 -0.08 2.70; Hf 1.65 1.54 1.78; La -1.79 -2.30 -0.61; O -2.09 1.14 -2.04; O 3.02 0.31 0.88; La -0.17 2.92 -1.25; O 1.60 2.77 0.26; Hf -3.02 1.09 -0.19; La 1.93 -1.98 1.68; O -0.43 -2.97 1.20; O -0.30 -1.72 -2.82; O 2.19 1.33 -2.18"}, "highest_top": {"distance_from_the_lowest_site_Å": 1.5, "film's_bonds_changed_since_then": {"broken": {"Hf–O": 4, "La–O": 6}, "made": {"Hf–O": 1, "La–O": 9}}, "neighbours_Å": "O 2.09, O 2.26, O 2.41, Hf 2.67, Hf 2.74, La 2.77", "guest's_Bader_charge_e": -0.18, "cell's_moment_μB": 0, "highest_filled_level": {"over_the_film's_valence_edge_eV": 1.05, "share_on_the_guest": 0.55}, "lowest_empty_level": {"over_the_film's_valence_edge_eV": 3.52, "share_on_the_guest": 0.32}, "film's_strain_energy_eV": 1.99, "atoms_within_3.6_Å_of_the_guest_xyz": "O 1.93 -0.07 -0.78; O -1.36 -1.49 1.02; O -1.67 1.58 0.74; Hf 0.87 0.65 -2.43; Hf 0.15 2.38 1.34; La 2.27 -0.42 1.53; O 0.43 0.85 2.70; O -0.95 -0.40 -2.76; La -2.70 -0.93 -0.77; O 2.17 2.08 1.07; La -0.15 -3.44 0.07; O 0.84 -2.76 -2.07; La -1.72 -0.35 3.13"}, "hops": [{"top_eV": 2.3, "neighbours_at_the_top_Å": "O 2.09, O 2.26, O 2.41, Hf 2.67, Hf 2.74, La 2.77", "next_site_eV": 0.89, "neighbours_there_Å": "O 1.99, O 2.04, La 2.73, La 2.85", "guest_moves_Å": 1.3, "film's_largest_move_Å": 2.1, "lesser_sites_passed": 1}, {"top_eV": 2.28, "neighbours_at_the_top_Å": "O 2.06, O 2.30, O 2.55, La 2.77, La 2.86", "next_site_eV": 0.38, "neighbours_there_Å": "O 2.03, O 2.06, La 2.81, La 3.03, La 3.05", "guest_moves_Å": 3.7, "film's_largest_move_Å": 0.9, "lesser_sites_passed": 4}, {"top_eV": 1.56, "neighbours_at_the_top_Å": "O 2.03, O 2.16, La 2.88, La 2.99", "next_site_eV": 0.38, "neighbours_there_Å": "O 2.03, O 2.07, La 2.86, La 2.96, La 3.13", "guest_moves_Å": 1.6, "film's_largest_move_Å": 1.8, "lesser_sites_passed": 2}, {"top_eV": 1.85, "neighbours_at_the_top_Å": "O 1.97, O 2.40, O 2.62, La 2.89, La 3.08, La 3.14", "next_site_eV": 0.15, "neighbours_there_Å": "O 2.00, O 2.09, Hf 2.70, La 2.82, La 3.10", "guest_moves_Å": 2.9, "film's_largest_move_Å": 1.2, "lesser_sites_passed": 2}, {"top_eV": 1.56, "neighbours_at_the_top_Å": "O 2.03, O 2.53, O 2.56, La 2.77, La 2.98", "next_site_eV": 0.2, "neighbours_there_Å": "O 1.95, O 2.02, Hf 2.62", "guest_moves_Å": 3.5, "film's_largest_move_Å": 1.7, "lesser_sites_passed": 4}, {"top_eV": 2.28, "neighbours_at_the_top_Å": "O 2.00, O 2.25, O 2.31, Hf 2.62, La 2.85, La 3.02", "next_site_eV": 1.43, "neighbours_there_Å": "O 2.00, O 2.04, La 2.71, Hf 2.80, La 3.25", "guest_moves_Å": 3.7, "film's_largest_move_Å": 0.7, "lesser_sites_passed": 5}], "film's_bonds_changed_at_the_end": {"broken": {"Hf–O": 4, "La–O": 6}, "made": {"Hf–O": 2, "La–O": 8}}, "lasting_change_in_the_film_eV": -0.52}}}, "run_times": ["further relaxations at one charge, in r²SCAN at the searches' cutoff, in our DFT code, 2 runs (111 atoms): 113 s each on one H100.", "a stretch of the search for hops, in r²SCAN at the searches' cutoff, in our DFT code, 3 runs (111 atoms): 536 to 1,033 s each on one H100.", "bands that could complete a lower chain, in r²SCAN at the searches' cutoff, in our DFT code, 2 runs (111 atoms): 49 to 71 s each on one H100.", "single points in r²SCAN, with the search for lower states, in our DFT code, 8 runs (110 to 111 atoms): 201 to 1,883 s each on 8 vCPUs (AMD EPYC 9755).", "single points in r²SCAN, then r²SCAN+rVV10, then PBEsol, with the search for lower states, in our DFT code, 6 runs (111 atoms): 414 to 814 s each on 8 vCPUs (AMD EPYC 9755).", "single points in HSE06, then DD-PBE0, with the search for lower states, in our DFT code, 6 runs (111 atoms): 46 to 62 s each on one H100.", "relaxations of the film with the guest taken out, in r²SCAN at the searches' cutoff, in our DFT code, 2 runs (110 atoms): 526 to 571 s each on 4 vCPUs (AMD EPYC 9755).", "searches for saddles and their ends with a learned potential, and not DFT, 2 runs (111 atoms): 505 to 533 s each on one shared H100.", "saddles from proposed paths, in r²SCAN at the searches' cutoff, in our DFT code (111 atoms): 251 s on one H100."]}